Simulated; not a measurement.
{"material": "HfO2 with K on 6.25% of the cation sites and compensating vacancies on 4.69% of the O sites, stress-free", "series": ["Fluorite oxides with 2 K on cation sites and 3 anion vacancies, in a cell of 32 formula units, stress-free: the host changes", "HfO2 with 2 X on cation sites and 3 anion vacancies, in a cell of 32 formula units, stress-free: the element X changes"], "method": "Plane-wave PAW DFT in our DFT code, with static nuclei, in a neutral periodic cell of 32 formula units, Hf30K2O61. Structures were searched with the learned potential PET-MAD, which also proposed the steps, and relaxed on r²SCAN+rVV10's forces at the k-point (¼, ¼, ¼). Values in r²SCAN, PBEsol and LDA are each relaxed again in that functional, on its own lattice, and HSE06's are single points on the r²SCAN+rVV10 structures. Energies, gaps and charges are taken on four k-points that include Γ, after a search for lower electronic states, which also tries spin in the main method, and in the others if the gap is narrow. A gap is between the last filled and the first empty level there, a defect's included. The smooth cutoff is centred at 570 eV, or 510 eV in HSE06. The cell's edges are free and its angles held, but for the monoclinic phase's own. The polar phase's long axis is a, its polar and spacer layers alternate along b, and its polar axis is c. Space groups are those of the pure oxides. Each phase was tested for a plateau by relaxing its atoms further, towards 0.001 eV/Å, and then its cell if they moved, and any fall of over 0.5 meV per formula unit was kept. The cations are in one fixed quasi-random arrangement. Coordinations are Hoppe's effective ones, with their weighted bond lengths. PET-MAD tried each compensating vacancy or guest anion on each site in turn, separately in each stress-free phase. With several such vacancies that reaches only a few of their arrangements, so a phase's lowest one may lie several to tens of meV per formula unit under the one that is given. The search for the tetragonal phase leans against forms in which Hf and Zr lose their eighth bond, and of two searches for a sevenfold phase, one that keeps it whole is preferred to one that half collapses. Two cells' levels are lined up by the mean electrostatic potential at their O atoms. There is no vibrational, surface or interface energy.", "known_errors": ["The checks against measurements give mean differences, for r²SCAN+rVV10 unless another method is named. Our marks were set beforehand. A value's is in brackets, and changes between compositions or stresses have to be within 50% of their size, with 80% going the right way.", "The polar phase's lattice constants, against measured ones of HfO2 with Ce, Y or Zr and of ZrO2: 0.6% off on 16 values (mark 1%). This met our marks.", "The HSE06 gap, against a film of Hf0.5Zr0.5O2: 6% too high on 1 value (mark 10%). This met our marks.", "The tetragonal phase's energy over the monoclinic's at 0 K, against the heats of that change in hot HfO2 and ZrO2: 28% too high on 2 values (mark 30%); the change is 98% off. This missed our marks.", "Whether the dopants with which one lab found a high remanent polarisation (Y, La, Sr, Ba, Nd, Sm and Er) favour polar over monoclinic HfO2, at 6.25%, more than those with a low one (Al, Ga, In, Mg, Co and Ni): 42 of 42 pairs go the right way. This met our marks. The order within either group wasn't tested.", "Which way HfO2's phases move with more Y, Sr, Ba, Mg or Ce, against experiment: 5 of 6 go the right way. This met our marks. The wrong one is Mg's.", "Other dopants weren't checked, nor the effects of vacancies or strain.", "VASP's r²SCAN+rVV10 differs by 6% on 23 energies (of 36 meV per formula unit on average).", "In undoped crystals, on 33 energies (of 47 meV per formula unit on average), the differences from the RPA are 6% for r²SCAN+rVV10, 33% for r²SCAN, 13% for PBEsol, 35% for LDA and 50% for HSE06.", "A doped cell's stress-free phases are searched twice, the second time harder. So a lower form may remain.", "Another quasi-random arrangement of the dopants changed 84 energies between phases by 24% on average, and 28 meV per formula unit at most."], "doubts": ["Some of these results are doubtful; see the notes after them."], "energy_over_the_polar_phase_meV_per_formula_unit": {"monoclinic (P2₁/c)": {"r²SCAN+rVV10": -34.2, "r²SCAN": -50.4, "PBEsol": -48.6, "LDA": -36.1, "HSE06": -59.2, "methods_agree_on_the_sign": "yes"}, "antipolar orthorhombic (Pbca)": {"r²SCAN+rVV10": -30.9, "r²SCAN": -29.3, "PBEsol": -28.2, "LDA": -28.4, "HSE06": -27.0, "methods_agree_on_the_sign": "yes"}, "tetragonal (P4₂/nmc)": {"r²SCAN+rVV10": -53.9, "r²SCAN": -53.2, "PBEsol": -53.8, "LDA": -59.6, "HSE06": -58.5, "methods_agree_on_the_sign": "yes"}}, "lowest_of_these": {"r²SCAN+rVV10": "tetragonal", "r²SCAN": "tetragonal", "PBEsol": "tetragonal", "LDA": "tetragonal", "HSE06": "monoclinic or tetragonal (within 2 meV)"}, "r²SCAN+rVV10_over_the_polar_phase_in_two_other_quasi_random_arrangements_searched_once_meV_per_formula_unit": [{"monoclinic": -5.8, "antipolar": -25.2, "tetragonal": -41.1}, {"monoclinic": -46.9, "antipolar": -33.5, "tetragonal": -83.8}], "changes": {"from": "HfO2, stress-free", "the monoclinic (P2₁/c) phase's energy over the polar phase's, in meV per formula unit": {"r²SCAN+rVV10": 10.0, "r²SCAN": 11.3, "PBEsol": 12.2, "LDA": 13.5, "HSE06": 10.1, "methods_agree_on_the_sign": "yes"}, "the antipolar orthorhombic (Pbca) phase's energy over the polar phase's, in meV per formula unit": {"r²SCAN+rVV10": -11.1, "r²SCAN": -13.3, "PBEsol": -11.5, "LDA": -9.8, "HSE06": -13.6, "methods_agree_on_the_sign": "yes"}, "the tetragonal (P4₂/nmc) phase's energy over the polar phase's, in meV per formula unit": {"r²SCAN+rVV10": -135.2, "r²SCAN": -135.9, "PBEsol": -129.1, "LDA": -127.9, "HSE06": -135.7, "methods_agree_on_the_sign": "yes"}, "the polar phase's gap, in eV": {"r²SCAN+rVV10": -0.64, "r²SCAN": -0.65, "PBEsol": -0.57, "LDA": -0.58, "HSE06": -0.61, "methods_agree_on_the_sign": "yes"}, "the polar phase's last filled and first empty levels, in eV": {"HSE06": [0.35, -0.26]}}, "phases": {"polar orthorhombic (Pca2₁)": {"search": "PET-MAD relaxed 435 starts, of which 181 kept this phase, and r²SCAN+rVV10 refined 16.", "r²SCAN+rVV10": {"a_b_c_A": [5.211, 5.034, 5.099], "volume_per_cation_site_A3": 33.44, "by_element": {"K": {"coordination": 7.1, "bond_A": 2.609, "bader_charge_e": 0.81}, "Hf": {"coordination": 6.4, "bond_A": 2.121, "bader_charge_e": 2.72}, "O": {"coordination": 3.2, "bond_A": 2.122, "bader_charge_e": -1.36}}, "mean_anion_shifts_from_fluorite_A": {"tetragonal_along_a": 0.312, "polar_along_c": 0.251, "antipolar_along_c": 0.254}, "rms_shift_from_the_pure_phase_A": 0.35}, "r²SCAN": {"a_b_c_A": [5.229, 5.048, 5.115]}, "PBEsol": {"a_b_c_A": [5.209, 5.035, 5.099]}, "LDA": {"a_b_c_A": [5.158, 4.993, 5.053]}, "gap_eV": {"r²SCAN+rVV10": 4.34, "r²SCAN": 4.33, "PBEsol": 3.81, "LDA": 3.79, "HSE06": 5.53}, "lowest_sites_found": [{"what": "anion vacancy", "bonded_sites": ["Hf", "Hf", "Hf"], "nearest_dopant_A": 3.4, "nearest_vacancy_A": 2.7}, {"what": "anion vacancy", "bonded_sites": ["Hf", "Hf", "K"], "nearest_dopant_A": 2.0, "nearest_vacancy_A": 7.2}, {"what": "anion vacancy", "bonded_sites": ["Hf", "Hf", "Hf"], "nearest_dopant_A": 4.2, "nearest_vacancy_A": 2.7}]}, "monoclinic (P2₁/c)": {"search": "PET-MAD relaxed 227 starts, of which 216 kept this phase, and r²SCAN+rVV10 refined 6.", "r²SCAN+rVV10": {"a_b_c_A": [5.287, 5.088, 5.202], "angles_deg": [90.0, 90.0, 98.7], "volume_per_cation_site_A3": 34.59, "by_element": {"K": {"coordination": 5.1, "bond_A": 2.536, "bader_charge_e": 0.81}, "Hf": {"coordination": 6.4, "bond_A": 2.116, "bader_charge_e": 2.71}, "O": {"coordination": 3.3, "bond_A": 2.119, "bader_charge_e": -1.36}}}, "r²SCAN": {"a_b_c_A": [5.316, 5.112, 5.206], "angles_deg": [90.0, 90.0, 98.8]}, "PBEsol": {"a_b_c_A": [5.297, 5.098, 5.196], "angles_deg": [90.0, 90.0, 99.0]}, "LDA": {"a_b_c_A": [5.241, 5.048, 5.158], "angles_deg": [90.0, 90.0, 98.9]}, "gap_eV": {"r²SCAN+rVV10": 4.14, "r²SCAN": 4.19, "PBEsol": 3.68, "LDA": 3.62, "HSE06": 5.27}, "last_filled_and_first_empty_levels'_shifts_from_the_polar_phase_eV": {"HSE06": [-0.27, -0.53]}, "lowest_sites_found": [{"what": "anion vacancy", "bonded_sites": ["Hf", "Hf", "K"], "nearest_dopant_A": 2.1, "nearest_vacancy_A": 4.7}, {"what": "anion vacancy", "bonded_sites": ["Hf", "Hf", "K"], "nearest_dopant_A": 2.0, "nearest_vacancy_A": 2.9}, {"what": "anion vacancy", "bonded_sites": ["Hf", "Hf", "K"], "nearest_dopant_A": 2.1, "nearest_vacancy_A": 2.9}]}, "antipolar orthorhombic (Pbca)": {"search": "PET-MAD relaxed 347 starts, of which 259 kept this phase, and r²SCAN+rVV10 refined 6.", "r²SCAN+rVV10": {"a_b_c_A": [5.237, 4.982, 5.112], "volume_per_cation_site_A3": 33.34, "by_element": {"K": {"coordination": 6.2, "bond_A": 2.582, "bader_charge_e": 0.81}, "Hf": {"coordination": 6.5, "bond_A": 2.121, "bader_charge_e": 2.72}, "O": {"coordination": 3.3, "bond_A": 2.122, "bader_charge_e": -1.36}}}, "r²SCAN": {"a_b_c_A": [5.247, 5.002, 5.128]}, "PBEsol": {"a_b_c_A": [5.235, 4.984, 5.111]}, "LDA": {"a_b_c_A": [5.192, 4.937, 5.063]}, "gap_eV": {"r²SCAN+rVV10": 4.31, "r²SCAN": 4.4, "PBEsol": 3.87, "LDA": 3.8, "HSE06": 5.47}, "last_filled_and_first_empty_levels'_shifts_from_the_polar_phase_eV": {"HSE06": [-0.32, -0.38]}, "lowest_sites_found": [{"what": "anion vacancy", "bonded_sites": ["Hf", "Hf", "K"], "nearest_dopant_A": 2.1, "nearest_vacancy_A": 2.7}, {"what": "anion vacancy", "bonded_sites": ["Hf", "Hf", "K"], "nearest_dopant_A": 2.0, "nearest_vacancy_A": 4.7}, {"what": "anion vacancy", "bonded_sites": ["Hf", "Hf", "K"], "nearest_dopant_A": 2.0, "nearest_vacancy_A": 2.7}]}, "tetragonal (P4₂/nmc)": {"search": "PET-MAD relaxed 387 starts, of which 219 kept this phase, and r²SCAN+rVV10 refined 18.", "r²SCAN+rVV10": {"a_b_c_A": [5.141, 5.1, 5.096], "volume_per_cation_site_A3": 33.39, "by_element": {"K": {"coordination": 7.0, "bond_A": 2.57, "bader_charge_e": 0.81}, "Hf": {"coordination": 6.5, "bond_A": 2.127, "bader_charge_e": 2.73}, "O": {"coordination": 3.4, "bond_A": 2.134, "bader_charge_e": -1.37}}, "rms_shift_from_the_pure_phase_A": 0.38, "share_of_Hf_and_Zr_with_eight_bonds_of_those_that_vacancies_allow": 0.37}, "r²SCAN": {"a_b_c_A": [5.156, 5.113, 5.109]}, "PBEsol": {"a_b_c_A": [5.138, 5.098, 5.093]}, "LDA": {"a_b_c_A": [5.09, 5.053, 5.046]}, "gap_eV": {"r²SCAN+rVV10": 4.87, "r²SCAN": 4.88, "PBEsol": 4.31, "LDA": 4.27, "HSE06": 6.04}, "last_filled_and_first_empty_levels'_shifts_from_the_polar_phase_eV": {"HSE06": [-0.38, 0.12]}, "lowest_sites_found": [{"what": "anion vacancy", "bonded_sites": ["Hf", "Hf", "Hf", "K"], "nearest_dopant_A": 2.1, "nearest_vacancy_A": 3.3}, {"what": "anion vacancy", "bonded_sites": ["Hf", "Hf", "Hf", "K"], "nearest_dopant_A": 2.1, "nearest_vacancy_A": 3.3}, {"what": "anion vacancy", "bonded_sites": ["Hf", "Hf", "Hf", "K"], "nearest_dopant_A": 2.1, "nearest_vacancy_A": 3.3}]}, "non-polar orthorhombic (Pbcn)": {"search": "PET-MAD relaxed 507 starts, of which 107 kept this phase, and r²SCAN+rVV10 refined 7.", "not_found": "In r²SCAN+rVV10 it relaxed to a structure nearer to the tetragonal phase. It ended 0.43 Å rms from the pure tetragonal phase, with 7 atoms over 0.7 Å from its sites, and 30% of the way to the antipolar phase. That end lies at -27.4 meV per formula unit from the polar phase."}}, "r²SCAN+rVV10_structure_of_the_polar_phase": {"cell_A": [[10.422, 0.0, 0.0], [0.0, 10.068, 0.0], [0.0, 0.0, 10.199]], "fractional_positions": {"K": "0.0098 0.9789 0.0077; 0.2620 0.4722 0.2362", "Hf": "0.0132 0.0130 0.4841; 0.9777 0.2523 0.2468; 0.9813 0.2379 0.7583; 0.0116 0.5096 0.0041; 0.0216 0.5133 0.4998; 0.9883 0.7405 0.2440; 0.9914 0.7350 0.7480; 0.2262 0.0284 0.2599; 0.2525 0.0096 0.7481; 0.2512 0.2380 0.9870; 0.2649 0.2415 0.5095; 0.2305 0.5041 0.7452; 0.2588 0.7506 0.9793; 0.2684 0.7404 0.4896; 0.4942 0.0113 0.0158; 0.5231 0.0031 0.5027; 0.5029 0.2441 0.2665; 0.4878 0.2471 0.7559; 0.5078 0.5177 0.9965; 0.5134 0.5100 0.4946; 0.4925 0.7382 0.2523; 0.4813 0.7397 0.7402; 0.7407 0.0125 0.2402; 0.7289 0.0127 0.7754; 0.7605 0.2465 0.0049; 0.7686 0.2420 0.5069; 0.7339 0.5183 0.2491; 0.7346 0.5059 0.7526; 0.7588 0.7446 0.9908; 0.7616 0.7407 0.5082", "O": "0.1366 0.1675 0.1370; 0.1189 0.1695 0.3801; 0.1345 0.1132 0.6220; 0.1284 0.1499 0.8629; 0.0430 0.4227 0.1796; 0.1850 0.4165 0.4749; 0.0589 0.4120 0.6917; 0.1862 0.4171 0.9459; 0.1068 0.6997 0.0994; 0.1111 0.6604 0.3779; 0.1375 0.6518 0.6244; 0.1144 0.6288 0.8682; 0.0377 0.9318 0.2754; 0.1924 0.9216 0.4494; 0.1403 0.8679 0.8259; 0.3811 0.1632 0.1324; 0.3706 0.1106 0.3754; 0.3977 0.1079 0.6261; 0.3645 0.1070 0.8797; 0.4233 0.3444 0.4273; 0.3100 0.3261 0.6952; 0.4268 0.3488 0.9311; 0.3856 0.6533 0.1053; 0.3816 0.6178 0.3759; 0.3807 0.6017 0.6221; 0.3647 0.6104 0.8649; 0.2882 0.9103 0.1117; 0.4328 0.8536 0.4091; 0.3398 0.8512 0.6519; 0.4129 0.8606 0.8946; 0.6274 0.1469 0.1304; 0.6222 0.1373 0.3836; 0.6378 0.1425 0.6344; 0.6066 0.1444 0.8849; 0.5371 0.4248 0.1823; 0.6735 0.4026 0.4209; 0.5640 0.4108 0.6779; 0.6760 0.4175 0.9308; 0.6332 0.6485 0.1227; 0.6211 0.6460 0.3756; 0.6342 0.6372 0.6229; 0.6136 0.6525 0.8723; 0.5551 0.9165 0.1844; 0.7016 0.9026 0.4141; 0.6058 0.8864 0.6584; 0.6572 0.9157 0.9450; 0.8704 0.1243 0.1318; 0.8661 0.1099 0.3777; 0.8899 0.1053 0.6261; 0.8524 0.1268 0.8725; 0.7983 0.3484 0.1816; 0.9258 0.3532 0.4284; 0.8134 0.3416 0.6798; 0.9272 0.3476 0.9302; 0.8714 0.6087 0.1218; 0.8644 0.6297 0.3736; 0.8774 0.6048 0.6294; 0.8713 0.6131 0.8760; 0.8247 0.8509 0.1538; 0.9338 0.8427 0.5605; 0.8541 0.8553 0.8239"}}, "notes_on_the_results": {"doubts": ["The cell that is listed as the polar phase is strongly distorted, and lies 33% of the way to the antipolar phase. The other energies count from it.", "The cell that is listed as tetragonal is so only on average. It has distorted with the cell's own period, and only 37% of the Hf and Zr that could have eight bonds keep them. An undistorted tetragonal phase would lie higher."]}, "run_times": ["one phase's search with PET-MAD, and its r²SCAN+rVV10 relaxations in our DFT code, 20 runs (93 atoms): 771 to 11,375 s each on 8 vCPUs (AMD EPYC, AMD EPYC 9755, Intel Xeon).", "tighter r²SCAN+rVV10 relaxations of the phases in our DFT code, 12 runs (93 atoms): 57 to 91 s each on 8 vCPUs (AMD EPYC 9755, Intel Xeon 6975P-C).", "r²SCAN+rVV10 single points in our DFT code, with a search for lower electronic states and Bader charges (93 atoms): 1,086 s on 8 vCPUs (AMD EPYC 9755).", "the phases, bands and saddle relaxed again in r²SCAN, in our DFT code, with steps from PET-MAD (93 atoms): 227 s on 8 vCPUs (AMD EPYC 9755).", "tighter r²SCAN relaxations of the phases in our DFT code (93 atoms): 256 s on 8 vCPUs (AMD EPYC 9755).", "r²SCAN single points in our DFT code, with a search for lower electronic states (93 atoms): 612 s on 8 vCPUs (AMD EPYC 9755).", "the phases, bands and saddle relaxed again in PBEsol, in our DFT code, with steps from PET-MAD (93 atoms): 186 s on 8 vCPUs (AMD EPYC 9755).", "tighter PBEsol relaxations of the phases in our DFT code (93 atoms): 300 s on 8 vCPUs (AMD EPYC 9755).", "PBEsol single points in our DFT code, with a search for lower electronic states (93 atoms): 107 s on 8 vCPUs (AMD EPYC 9755).", "the phases, bands and saddle relaxed again in LDA, in our DFT code, with steps from PET-MAD (93 atoms): 218 s on 8 vCPUs (AMD EPYC 9755).", "tighter LDA relaxations of the phases in our DFT code (93 atoms): 251 s on 8 vCPUs (AMD EPYC 9755).", "LDA single points in our DFT code, with a search for lower electronic states (93 atoms): 129 s on 8 vCPUs (AMD EPYC 9755).", "HSE06 single points in our DFT code, with a search for lower electronic states (93 atoms): 39 s on one H100.", "r²SCAN+rVV10 single points in our DFT code, with a search for lower electronic states, 2 runs (93 atoms): 286 to 333 s each on 8 vCPUs (AMD EPYC 9755)."]}